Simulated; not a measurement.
{"formula": "AgMg(CO3)2", "space_group": "P-1", "property": "lattice thermal conductivity", "of": {"temperature_K": 600}, "method": {"name": "the phonons' Boltzmann equation with three-phonon, four-phonon and isotope scattering but none by spins, and wave-like tunnelling between branches, on forces from r²SCAN", "program": "The DFT code, phono3py 4.13 and FourPhonon 1.3, with our own scripts for the force constants", "known_error": "In our test of r²SCAN near 300 K on 44 crystals that are bonded in three dimensions, it lay typically 13% above single crystals' measured values and 50% above polycrystals', and one in ten was off by a factor of 2. None of those was a metal or a magnet, or held hydrogen."}, "notes": ["The crystal is taken as perfectly ordered, and any mixing of its elements on one kind of site, as in a solid solution, would usually lower the conductivity, and greatly if their masses differ widely.", "The conductivity is a mean over directions, for the perfect lattice as it is at 0 K, whether or not that survives to this temperature.", "The force constants were fitted to the forces in 70 randomly displaced supercells, with Born charges found by perturbation theory with PBEsol+U, on the crystal as relaxed in that, with a U of 5 eV on Ag.", "The forces are those of the antiferromagnetic state that was calculated, at 0 K. Heat that the spins carry is left out, and so is their scattering of phonons. That scattering would lower the lattice's part, above all where the spins are disordered. In our test at 300 K, MnF₂, MnO and MnTe, and NiO and Fe₂O₃ with a U, came out at 0.7 to 1.4 times their measured conductivities, but Cr₂O₃ at 3.4 times.", "The strongest bonds set the cubic forces' share, which says little of a loosely held atom.", "The carriers' medians are weighted by the heat that each mode carries, and that of the free path needn't be the product of the other two. These medians follow whichever modes still carry the heat, so more scattering can raise them.", "The carriers' speed along a direction is only its part that way, and the figures that name no direction are of the mean.", "Branches are counted from the lowest at each wavevector.", "The phonons' mesh has 1,089 wavevectors, and a listed mode's share of the heat is that of all its equivalent wavevectors together. The modes nearest Γ also stand for the longer waves that the mesh misses, so their shares, and those of the lowest frequencies, depend on the mesh. The four-phonon rates are sampled at random, so the lifetime and share of a mode that is scattered mostly that way can be far off.", "Tunnelling between branches is in the conductivity, and is left out of the shares of the heat and of the medians.", "An element's sites are numbered in the order in which the structure lists them.", "The heat capacity and the diffusivity too are the vibrations' alone.", "Wavevectors q are in the reciprocal axes of the conventional cell.", "The remaining notes are on the crystal's structure and ground state.", "r²SCAN can choose the wrong magnetic order, or give one to a crystal that really has none."], "caution": "The crystal's structure or ground state is in some doubt; see the notes after the results.", "structure": {"cell": {"a": 4.727, "b": 4.796, "c": 5.708, "alpha": 88.63, "beta": 67.77, "gamma": 61.79}, "sites": [["Ag", "1a", 0, 0, 0], ["Mg", "1g", 0, 0.5, 0.5], ["C", "2i", 0.4693, 0.7799, 0.2659], ["O", "2i", 0.2317, 0.0572, 0.2528], ["O", "2i", 0.2439, 0.2466, 0.7366], ["O", "2i", 0.427, 0.5388, 0.2792]], "relaxed_in": "r²SCAN", "starting_structure": "a calculated one from the Alexandria database"}, "values": {"conductivity_W_per_m_K": 3.2, "conductivity_by_axis_W_per_m_K": {"a": 4.2, "b": 3.1, "c": 3.0}, "principal_conductivities_W_per_m_K": [1.9, 3.3, 4.2], "isotopically_pure_conductivity_W_per_m_K": 3.2, "conductivity_in_100_nm_grains_W_per_m_K": 2.7, "conductivity_by_axis_within_one_100_nm_grain_W_per_m_K": {"a": 3.6, "b": 2.7, "c": 2.5}, "frequency_below_which_heat_is_carried_in_100_nm_grains_cm-1": {"50%": 88, "90%": 246}, "percent_of_heat_by_the_lowest_three_branches_in_100_nm_grains": 69, "lattice_thermal_diffusivity_mm2_per_s": 0.96, "isochoric_heat_capacity_MJ_per_m3_K": 3.31, "heat_carriers": {"median_free_path_nm": 9.7, "median_speed_km_per_s": 2.9, "median_lifetime_ps": 2.8, "percent_of_heat_capacity_that_carries_half_the_heat": 1.2}, "heat_carriers_along_the_best_direction": {"median_speed_km_per_s": 2.4, "median_lifetime_ps": 2.6, "percent_of_heat_capacity_that_carries_half_the_heat": 0.77}, "heat_carriers_along_the_worst_direction": {"median_speed_km_per_s": 1.8, "median_lifetime_ps": 3.4, "percent_of_heat_capacity_that_carries_half_the_heat": 0.6}, "frequency_below_which_heat_is_carried_cm-1": {"50%": 78, "90%": 225}, "percent_of_heat_by_frequency_cm-1": {"0 to 50": 25, "50 to 100": 39, "100 to 150": 16, "150 to 200": 8, "200 to 250": 5, "250 to 300": 3, "300 to 350": 2, "over 350": 3}, "percent_of_heat_by_branch": {"1": 21, "2": 28, "3": 25, "4": 4, "5": 4, "6": 3, "7 to 30": 15}, "modes_that_carry_the_most_heat": [{"branch": 3, "at": "q = (0, 0, 1/9)", "equivalent_wavevectors": 2, "frequency_cm-1": 37, "speed_km_per_s": 5.1, "lifetime_ps": 22, "percent_of_heat": 2.7}, {"branch": 3, "at": "q = (1/11, 0, 0)", "equivalent_wavevectors": 2, "frequency_cm-1": 52, "speed_km_per_s": 6.9, "lifetime_ps": 9.9, "percent_of_heat": 2.2}, {"branch": 3, "at": "q = (1/11, 1/11, 1/9)", "equivalent_wavevectors": 2, "frequency_cm-1": 58, "speed_km_per_s": 7.0, "lifetime_ps": 8.1, "percent_of_heat": 1.8}, {"branch": 2, "at": "q = (1/11, 0, 1/9)", "equivalent_wavevectors": 2, "frequency_cm-1": 30, "speed_km_per_s": 3.8, "lifetime_ps": 22, "percent_of_heat": 1.6}, {"branch": 2, "at": "q = (1/11, 1/11, 0)", "equivalent_wavevectors": 2, "frequency_cm-1": 27, "speed_km_per_s": 3.9, "lifetime_ps": 20, "percent_of_heat": 1.5}, {"branch": 3, "at": "q = (1/11, 1/11, 0)", "equivalent_wavevectors": 2, "frequency_cm-1": 59, "speed_km_per_s": 7.5, "lifetime_ps": 5.4, "percent_of_heat": 1.5}, {"branch": 2, "at": "q = (0, 1/11, 0)", "equivalent_wavevectors": 2, "frequency_cm-1": 27, "speed_km_per_s": 3.9, "lifetime_ps": 20, "percent_of_heat": 1.4}, {"branch": 1, "at": "q = (1/11, 0, 1/9)", "equivalent_wavevectors": 2, "frequency_cm-1": 23, "speed_km_per_s": 2.9, "lifetime_ps": 30, "percent_of_heat": 1.2}], "heat_capacity_weighted_anharmonic_linewidth_percent_of_frequency": 3.9, "that_linewidth_without_four_phonon_scattering_percent": 2.5, "cubic_forces_at_classical_thermal_displacements_percent_of_harmonic": 19, "four_phonon_percent_of_heat_carrying_phonons_scattering": 19, "tunnelling_percent_of_conductivity": 14}, "ground_state": {"method": "r²SCAN", "program": "dft", "energy_above_hull_meV_per_atom": 7, "magnetic_order": "antiferromagnetic"}, "notes_on_the_results": {"notes": ["The direction of the lowest principal value lies 35° from the normal to a and b.", "The conductivity would be 25% higher without four-phonon scattering, and unchanged in the relaxation-time approximation.", "Our own correction for the longest sound waves, which phono3py's mesh samples poorly, gives 10% of the conductivity.", "The grains' walls are taken to scatter every phonon. The conductivity in grains includes 0.43 W/(m K) of tunnelling, which was calculated again with the walls' scattering added to the modes' widths. The values by axis within one grain include tunnelling.", "Tunnelling isn't calculated again for the mean values without four-phonon scattering and with one isotope of each element, but is held at 0.43 W/(m K).", "By the fitted force constants, the lowest optical mode at Γ is 125 cm⁻¹, with 52% of its kinetic energy on Ag and 37% on O (17% on O2 and 15% on O3); and the lowest mode of the waves that double the cell, at q = (1/2, 1/2, 1/2), is 86 cm⁻¹, with 94% of its kinetic energy on Ag. A mode can be low because its atoms are heavy, so these shares needn't show which atom is held most loosely.", "A separate calculation of its harmonic spectrum, by frozen waves, found no imaginary mode at its own wavevectors.", "The remaining notes are on the crystal's structure and ground state.", "The crystal's relaxation began in space group R-3 with 10 atoms in the primitive cell, and didn't keep that symmetry.", "Without a U, the gap in r²SCAN of a compound with moments on an open d shell can be several times too narrow."]}, "run_times": {"this_property": ["Drawing of randomly displaced supercells: 2 s on 4 vCPUs (AMD EPYC).", "r²SCAN single point, 74 runs (spin-polarised): from 11 s (60 atoms, 2×2×2 k-mesh) to 61 s (100 atoms, 18 k-points) on 16 vCPUs (AMD EPYC), summing to 33 min.", "PBEsol+U single point, 4 runs (20 atoms, spin-polarised): from 8 s (24 k-points, light settings) to 15 s (48 k-points) on 4 vCPUs (AMD EPYC), summing to 45 s.", "PBEsol+U single point, 2 runs (20 atoms, 192 k-points, spin-polarised): 14 to 18 s each on 16 vCPUs (AMD EPYC).", "PBEsol+U search for the lowest filling of the orbitals, 2 runs (20 atoms, 18 k-points, spin-polarised, light settings): 10 to 13 s each on 4 vCPUs (AMD EPYC).", "PBEsol+U relaxation (20 atoms, 90 k-points, spin-polarised, 7 steps): 21 s on 16 vCPUs (AMD EPYC).", "PBEsol+U single point with band energies, 2 runs (20 atoms, 192 k-points, spin-polarised): 19 s (bands at 52 k-points) and 26 s (bands at 293 k-points) on 16 vCPUs (AMD EPYC).", "PBEsol+U DFPT permittivity and Born charges with their ground state (20 atoms, 192 k-points, further k-points of its own for the field's response, spin-polarised): 82 s on 16 vCPUs (AMD EPYC).", "phono3py and FourPhonon, phonon Boltzmann transport with three-phonon scattering and randomly sampled four-phonon processes, after a fit of force constants to given forces (10 atoms, 1,089 three-phonon q-points): 8.3 min on 16 vCPUs (Intel Xeon).", "Together these used 12 vCPU-hours."]}}